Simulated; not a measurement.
{"material": "amorphous As₄₈Se₅₂", "family": "infrared chalcogenide glasses", "design": {"base": "Se", "second": "As", "second_percent": 48, "third": null, "third_percent": 0, "fourth": null, "fourth_percent": 0}, "nominal_atomic_percent": {"As": 48.0, "Se": 52.0}, "method": "One cell of this glass, which learned potentials quenched from the melt and DFT then relaxed. One cell's values scatter about the glass's. The melts were cooled under a load, which was chosen to bring six trial glasses near their measured densities. So fast a quench leaves more disorder than a real glass has, and the composition may really crystallise or unmix. VASP then calculated the cells in r²SCAN+rVV10 at one k-point, without spin. A cell counts as relaxed if no force is over 0.15 eV/Å. A learned potential proposes how the ions follow a strain or a field, and directions in which it slides are pinned. That can leave one cell's modulus a fifth too high. The moduli are Voigt's averages, an upper bound. Neighbours are counted within 0.4 Å of the sum of their covalent radii but not across four-membered rings, and their means are over the atoms. The mean bond length averages each kind of bond's median. The formation energy is from the elements' crystals and molecules, whose runs had their own cutoff and k-meshes, with no correction. The electrons' responses are plain r²SCAN's. The spectrum is of independent electrons on a finer mesh, with the empty bands raised by HSE06's shift. Tauc's line is fitted where α is 100,000 to 400,000 per cm. The index is at 1550 nm, from that spectrum alone. The index leaves out the defects' absorption, below the Tauc gap or under 0.25 eV in r²SCAN. A nearly gapless cell's index can be a fifth from the others'.", "check_against_measurements": {"summary": "Against measurements on chalcogenide films and glasses, this method's mean error, and its root-mean-square error in a change, were: density 3% low and 4% (32 cases, and 1 with no value); Young's modulus 14% low and 20% (32 cases); index 7% high and 11% (18 cases); dielectric constant κ 4% high and 24% (8 cases, and 2 with no value); Tauc gap 22% low and 29% (27 cases). Over amorphous materials of all sorts, they were 1% high and 2% for 50 bond lengths, and 1% high and 13% for 53 coordination numbers. Between like materials the Tauc gap did no better than predicting no change. There were too few cases to judge dielectric constant κ. No formation energy or thermal conductivity was compared.", "properties": {"density": {"bar": "met", "least_change_taken_as_resolved": "10%"}, "Young's modulus": {"bar": "missed, with an error in a change of 20%, against a bar of 13% and 44% for predicting no change", "least_change_taken_as_resolved": "22%"}, "refractive index": {"bar": "missed, with an error in a change of 11%, against a bar of 3.5% and 22% for predicting no change", "least_change_taken_as_resolved": "13%"}, "mean bond length": {"bar": "missed, with an error in a change of 2.7% among films, against a bar of 2% and 22% for predicting no change", "least_change_taken_as_resolved": "4%"}, "mean coordination number": {"bar": "missed, with an error in a change of 13% (15% among films), against a bar of 10% and 69% for predicting no change", "least_change_taken_as_resolved": "17%"}}, "failed": {"Tauc gap, between like materials": "an error in a change of 29%, against a bar of 9% and 24% for predicting no change"}}, "atoms_in_the_cell": {"As": 48, "Se": 52}, "density_g_per_cm3": 4.37, "youngs_modulus_gpa": 16.265, "mean_coordination": 2.5, "mean_bond_length_angstrom": 2.436, "formation_energy_ev_per_atom": -0.019, "bulk_modulus_gpa": 13.528, "shear_modulus_gpa": 6.258, "failures": [], "structure_from_the_learned_potential": {"cubic_cell_side_angstrom": 14.256, "positions_angstrom": {"As": [[2.207, 4.926, 10.553], [9.793, 9.313, 4.967], [14.18, 9.5, 10.074], [13.6, 9.13, 6.544], [1.748, 0.112, 8.021], [8.201, 3.463, 11.797], [8.363, 11.397, 10.709], [12.462, 12.483, 6.297], [4.834, 8.405, 8.614], [4.54, 7.765, 1.612], [10.644, 4.187, 3.911], [1.901, 0.44, 14.036], [4.959, 12.803, 10.108], [9.501, 13.784, 4.081], [13.256, 2.484, 6.486], [11.791, 7.334, 13.934], [6.035, 0.283, 11.621], [13.354, 1.216, 10.104], [9.449, 12.889, 9.094], [12.37, 6.966, 5.96], [12.087, 4.346, 0.692], [9.571, 3.984, 0.79], [3.781, 3.36, 3.484], [0.947, 6.314, 13.103], [0.986, 0.051, 4.872], [1.793, 3.317, 8.669], [9.711, 9.769, 13.576], [2.45, 8.861, 7.895], [8.92, 6.112, 6.091], [8.666, 3.741, 8.544], [5.128, 13.111, 13.413], [4.482, 7.394, 12.123], [7.304, 10.978, 7.153], [1.794, 13.408, 2.742], [2.399, 5.903, 5.987], [3.406, 3.249, 12.005], [9.655, 0.719, 10.399], [1.95, 8.763, 1.359], [3.681, 4.135, 7.208], [14.206, 11.887, 2.004], [6.017, 4.104, 0.06], [1.111, 1.362, 1.877], [3.477, 9.358, 4.858], [4.342, 1.009, 0.058], [9.936, 12.069, 2.332], [6.219, 12.79, 2.448], [6.392, 5.731, 1.952], [12.875, 0.91, 1.585]], "Se": [[5.685, 8.748, 14.111], [2.049, 4.972, 3.819], [7.154, 13.499, 4.546], [13.12, 6.801, 11.968], [8.759, 6.042, 1.859], [13.039, 13.14, 0.308], [10.564, 7.128, 7.548], [7.032, 5.417, 12.597], [1.888, 10.705, 9.298], [8.359, 9.722, 8.9], [3.289, 12.806, 11.917], [12.262, 2.19, 13.888], [0.575, 13.55, 9.948], [8.344, 14.228, 12.28], [12.849, 3.997, 2.933], [6.0, 4.342, 3.859], [9.797, 7.555, 12.596], [10.956, 3.116, 6.043], [1.356, 8.954, 3.681], [3.799, 2.29, 5.626], [11.232, 7.613, 3.955], [4.385, 7.19, 5.505], [0.774, 7.497, 9.01], [12.407, 9.939, 8.457], [2.193, 8.263, 12.428], [10.505, 10.961, 11.654], [5.248, 0.759, 2.262], [7.329, 5.594, 7.806], [1.304, 2.341, 12.638], [7.301, 13.268, 8.095], [0.299, 7.045, 1.11], [9.825, 4.662, 10.472], [4.073, 0.295, 8.639], [12.711, 10.575, 4.846], [3.678, 4.677, 14.002], [5.129, 9.31, 10.842], [9.516, 2.468, 2.624], [12.162, 0.969, 8.03], [1.534, 12.531, 6.41], [11.96, 9.689, 0.177], [11.75, 14.095, 11.297], [10.05, 12.619, 6.097], [4.927, 10.649, 7.503], [4.25, 5.88, 9.874], [8.738, 10.091, 2.956], [1.301, 10.843, 0.29], [12.813, 14.084, 4.529], [7.72, 8.014, 5.259], [6.863, 2.812, 9.849], [13.956, 4.315, 7.961], [8.174, 12.97, 0.997], [4.999, 9.643, 3.004]]}}, "structure_relaxed_by_dft": {"cubic_cell_side_angstrom": 14.305, "positions_angstrom": {"As": [[2.323, 5.046, 10.571], [9.867, 9.304, 5.079], [14.259, 9.813, 9.947], [13.708, 9.507, 6.422], [1.814, 0.148, 7.947], [8.029, 3.246, 12.05], [8.527, 11.175, 10.668], [12.297, 12.718, 6.012], [4.832, 8.321, 8.75], [4.417, 7.977, 1.697], [10.974, 4.322, 3.866], [1.94, 0.551, 13.953], [5.041, 12.828, 10.044], [8.848, 13.682, 3.845], [13.589, 2.546, 6.546], [11.988, 7.372, 14.225], [6.207, 0.207, 11.599], [13.419, 1.142, 10.08], [9.565, 12.662, 9.017], [12.701, 7.196, 6.062], [11.612, 4.329, 0.418], [9.248, 3.69, 1.181], [3.521, 3.323, 3.579], [0.979, 6.452, 13.191], [0.916, 0.225, 4.791], [2.117, 3.224, 8.853], [9.797, 9.777, 13.642], [2.488, 8.793, 7.891], [9.282, 6.143, 6.381], [8.939, 3.622, 8.781], [5.093, 13.173, 13.36], [4.514, 7.602, 12.293], [7.377, 10.739, 7.126], [1.794, 13.698, 2.659], [2.492, 5.858, 6.232], [3.459, 3.459, 12.133], [9.765, 0.464, 10.318], [1.957, 9.044, 1.375], [3.938, 4.095, 7.3], [14.259, 12.123, 1.965], [5.942, 4.181, 0.19], [1.141, 1.56, 1.714], [3.472, 9.34, 5.028], [4.417, 1.08, 14.249], [9.556, 11.927, 2.237], [5.636, 12.827, 2.369], [6.26, 5.801, 2.081], [12.93, 1.082, 1.398]], "Se": [[5.581, 8.932, 14.194], [1.726, 4.814, 4.232], [6.672, 12.87, 4.516], [13.177, 7.0, 12.14], [8.646, 5.802, 2.265], [13.096, 13.312, 0.216], [10.938, 7.317, 7.717], [7.056, 5.36, 12.734], [2.009, 10.804, 9.085], [8.377, 9.471, 8.915], [3.288, 13.156, 11.773], [12.112, 2.219, 13.693], [0.697, 13.574, 9.888], [8.506, 14.026, 12.255], [12.94, 4.162, 2.423], [5.746, 4.316, 3.915], [9.834, 7.419, 13.127], [11.546, 3.767, 6.136], [1.365, 9.41, 3.667], [3.801, 2.223, 5.684], [11.343, 7.592, 4.114], [4.338, 7.068, 5.252], [0.596, 7.677, 8.963], [12.523, 10.352, 8.346], [2.209, 8.407, 12.48], [10.682, 10.667, 11.588], [5.397, 0.935, 2.134], [7.758, 5.608, 8.158], [1.339, 2.489, 12.606], [7.374, 13.04, 8.073], [0.446, 7.184, 1.192], [9.938, 4.215, 10.927], [4.199, 0.113, 8.365], [12.543, 10.722, 4.672], [3.647, 4.874, 14.157], [5.066, 9.462, 10.88], [9.778, 2.372, 3.079], [12.287, 1.043, 7.966], [1.364, 12.689, 6.288], [11.973, 9.759, 0.349], [11.876, 13.9, 11.163], [9.879, 13.034, 5.939], [4.985, 10.569, 7.378], [4.412, 5.887, 9.795], [8.696, 9.848, 3.058], [1.242, 11.026, 0.217], [12.803, 0.03, 4.306], [7.859, 7.912, 5.555], [7.012, 2.664, 9.903], [0.035, 4.221, 8.125], [7.582, 12.336, 0.938], [5.107, 9.651, 3.222]]}}, "run_times": ["melt and quench on a learned NEP in LAMMPS, and an anneal on PET-MAD-S 1.6, 6 runs (100 atoms): 719 to 1,004 s each on 4 vCPUs (AMD EPYC, Intel Xeon).", "r²SCAN+rVV10 relaxation in VASP, 6 runs (100 atoms): 403 to 862 s each on 16 vCPUs (AMD EPYC).", "r²SCAN response to a field in VASP, with no result, 2 runs: 80 to 6,891 s each on 16 vCPUs (AMD EPYC).", "r²SCAN+rVV10 elastic constants in VASP, 6 runs (100 atoms): 689 to 998 s each on 16 vCPUs (AMD EPYC, Intel Xeon).", "HSE06 levels in VASP, 4 runs (100 atoms): 135 to 258 s each on 16 vCPUs (AMD EPYC).", "r²SCAN optical spectrum in VASP, 4 runs (100 atoms): 342 to 683 s each on 16 vCPUs (AMD EPYC, Intel Xeon).", "r²SCAN response to a field in VASP, 2 runs (100 atoms): 1,816 to 3,059 s each on 16 vCPUs (AMD EPYC).", "r²SCAN+rVV10 force constants in VASP, 2 runs (100 atoms): 503 to 516 s each on 16 vCPUs (AMD EPYC, Intel Xeon)."]}